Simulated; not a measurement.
{"formula": "NbNi4As2", "space_group": "P4_2/mnm", "property": "relaxed structure and formation energy", "method": {"name": "r²SCAN", "program": "dft", "known_error": "On compounds other than oxides and halides in our tests, it missed measured formation enthalpies by 0.06 eV per atom and volumes by 1.6% on average. Its competing phases and elements may have used any of our builds. Put on one zero, their energies agreed within 0.13 meV per atom in nine of ten, but about one magnetic run in fifty ended in another state."}, "notes": ["A learned potential took the relaxation's first steps, and DFT finished it. No distortion of lower symmetry was looked for, except any that an order of spins or orbitals brings, so the crystal may be unstable against one.", "The hull is built from a list of measured and predicted phases of these elements, in the same method. Most of those were relaxed by a learned potential and then loosely by DFT, which in a few left the potential's cell as it was.", "In our tests the cohesive energies of 22 transition metals missed by 0.4 eV per atom on average, and a compound carries its elements' errors in proportion.", "The states at the Fermi level are averaged over about 0.1 eV.", "The formation energy is relative to bcc Nb, ferromagnetic fcc Ni and black As (not its usual form).", "Our list of phases has no other structure of this formula, so none was compared."], "structure": {"cell": {"a": 6.95, "c": 3.678}, "sites": [["Nb", "2a", 0, 0, 0], ["Ni", "8i", 0.1598, 0.5879, 0], ["As", "4f", 0.2826, 0.2826, 0]], "relaxed_in": "r²SCAN", "before_relaxation": {"source": "a calculated one, made by putting other elements into a structure from the Materials Project or the Crystallography Open Database and relaxing it with the learned potential PET-OMat", "space_group": "P4_2/mnm", "cell": {"a": 7.037, "c": 3.688}, "sites": [["Nb", "2a", 0, 0, 0], ["Ni", "8i", 0.1605, 0.5873, 0], ["As", "4f", 0.2836, 0.2836, 0]]}}, "values": {"formation_energy_eV_per_atom": -0.341, "energy_above_hull_meV_per_atom": 24, "cohesive_energy_eV_per_atom": 4.74, "band_gap_eV": 0.0, "states_at_fermi_level_per_eV_per_atom": 0.74, "unenhanced_sommerfeld_coefficient_mJ_per_K2_per_mol_of_atoms": 1.75, "density_g_per_cm3": 8.93, "volume_Å3_per_atom": 12.69, "magnetic_order": "none", "dimensions_of_bonding": 3, "is_polar": false, "nearest_neighbours_Å": {"Ni–As": 2.29, "Nb–As": 2.78}, "neighbours": {"Nb": "6 As (2 at 2.78 and 4 at 2.82 Å) and 12 Ni (8 at 3.06 and 4 at 3.07 Å) [NbAs₆ octahedron, angles 81 to 99°]", "Ni": "3 As (1 at 2.29 and 2 at 2.32 Å), 6 Ni (1 at 2.48, 1 at 2.54 and 4 at 2.57 Å) and 3 Nb (2 at 3.06 and 1 at 3.07 Å)", "As": "6 Ni (2 at 2.29 and 4 at 2.32 Å) and 3 Nb (1 at 2.78 and 2 at 2.82 Å)"}, "shortest_distances_of_other_pairs_Å": {"Nb–Nb": 3.68}, "lowest_mixture_of_other_formulas": [{"formula": "Ni12As5", "space_group": "I4/m", "share_of_atoms": 0.466, "formation_energy_eV_per_atom": -0.224, "structure_is_by_analogy": true}, {"formula": "Nb3Ni4As4", "space_group": "Pm", "share_of_atoms": 0.409, "formation_energy_eV_per_atom": -0.55, "structure_is_by_analogy": true}, {"formula": "NbNi3", "space_group": "Pmmn", "share_of_atoms": 0.125, "formation_energy_eV_per_atom": -0.281, "structure_is_from": "the Materials Project"}], "energy_above_that_mixture_meV_per_atom": 24}, "notes_on_the_results": {"notes": ["Through its 6 As, Nb shares edges with 2 Nb and 12 Ni, and corners with 8 Nb (Nb–As–Nb 139°) and 12 Ni. Through its 3 As, Ni shares edges with 3 Nb and 1 Ni, and corners with 3 Nb and 13 Ni (Ni–As–Ni 68 to 146°).", "No lower state came from starting with parallel or opposed spins."]}, "run_times": {"relaxation_and_ground_state": ["The learned potential PET-OMat, first guess at the structure, which DFT may not use (14 atoms): 12 s on 4 vCPUs (Intel Xeon).", "r²SCAN single point, 11 runs: from 10 s (14 atoms, 48 k-points, spin-polarised) to 1.9 min (28 atoms, 96 k-points, spin-polarised, light settings) on 4 vCPUs, summing to 6.5 min.", "r²SCAN relaxation (14 atoms, 216 k-points, 6 steps): 22 s on 4 vCPUs (Intel Xeon 6975P-C).", "r²SCAN single point with band energies (14 atoms, 252 k-points, bands at 138 k-points): 65 s on 4 vCPUs (Intel Xeon Platinum 8259CL).", "Together these used 33 vCPU-minutes."]}}